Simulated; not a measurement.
{"formula": "C32H28Cl4CuN6O2", "space_group": "P-1", "property": "effective masses", "method": {"name": "r²SCAN+rVV10 without spin–orbit coupling or phonons, as the bare bands' conductivity masses, averaged over each edge's carriers at 300 K", "program": "The DFT code and BoltzTraP2 26.3.1"}, "notes": ["A carrier's mass is the harmonic mean over directions.", "The distance to the next band is the least at one k-point, among the states within 0.1 eV of the edge.", "A density-of-states mass is that of one band with both spins which would hold as many carriers.", "The moments are held in their order, which a real crystal may have lost at 300 K. Another order, even of nearly the same energy, can halve or double a heavy mass.", "Values are capped at 50 mₑ. A heavier mass is only rough, and the interpolation's noise can make it far too light.", "Coordinates of k are in the reciprocal axes of the conventional cell.", "The remaining notes are on the crystal's structure and ground state.", "Without a U, the gap in r²SCAN+rVV10 of a compound with moments on an open d shell can be several times too narrow.", "r²SCAN+rVV10 can choose the wrong magnetic order, or give one to a crystal that really has none."], "caution": "Some of these results are doubtful; see the notes after them.", "structure": {"cell": {"a": 7.015, "b": 8.255, "c": 14.151, "alpha": 73.52, "beta": 80.69, "gamma": 80.25}, "sites": [["N", "2i", 0.0663, 0.2282, 0.112], ["N", "2i", 0.1143, 0.1772, 0.031], ["N", "2i", 0.1524, 0.3668, 0.0966], ["H", "2i", -0.0037, 0.4216, 0.2218], ["H", "2i", 0.0795, 0.9283, 0.4103], ["H", "2i", 0.1065, 0.8828, 0.2418], ["H", "2i", 0.1126, 0.5905, 0.1384], ["H", "2i", 0.1464, 0.5586, 0.3334], ["H", "2i", 0.2346, 0.0952, 0.4791], ["H", "2i", 0.2382, 0.7933, 0.7502], ["H", "2i", 0.328, 0.5182, 0.979], ["H", "2i", 0.3639, 0.3584, 0.8141], ["H", "2i", 0.4328, 0.1413, 0.8779], ["H", "2i", 0.4194, 0.5151, 0.4312], ["H", "2i", 0.4948, 0.1945, 0.7074], ["H", "2i", 0.521, 0.1494, 0.5411], ["H", "2i", 0.4907, 0.25, 0.1521], ["Cu", "1a", 0, 0, 0], ["C", "2i", 0.0289, 0.1253, 0.7088], ["C", "2i", 0.0459, 0.0999, 0.615], ["C", "2i", 0.1307, 0.4539, 0.1742], ["C", "2i", 0.1897, 0.1629, 0.7414], ["C", "2i", 0.2222, 0.111, 0.5534], ["C", "2i", 0.2311, 0.2809, 0.9635], ["C", "2i", 0.2545, 0.4062, 0.0054], ["C", "2i", 0.2814, 0.4824, 0.3144], ["C", "2i", 0.2998, 0.4108, 0.2345], ["C", "2i", 0.3119, 0.2451, 0.8669], ["C", "2i", 0.3684, 0.1688, 0.682], ["C", "2i", 0.3826, 0.1431, 0.5879], ["C", "2i", 0.3723, 0.7153, 0.7323], ["C", "2i", 0.3924, 0.6382, 0.6555], ["C", "2i", 0.4345, 0.4585, 0.3697], ["C", "2i", 0.4722, 0.31, 0.2126], ["O", "2i", 0.1562, 0.1945, 0.8326], ["Cl", "2i", 0.1966, 0.6603, 0.5889], ["Cl", "2i", 0.2929, 0.8302, 0.0091]], "relaxed_in": "r²SCAN+rVV10", "starting_structure": "a measured one from the Crystallography Open Database"}, "values": {"electron_mass_mₑ": 17, "electron_masses_by_direction_mₑ": {"along b": 6.9, "at 7° from the normal to the bc plane": 28, "normal to the ab plane": "over 50"}, "electron_density_of_states_mass_mₑ": 5.3, "effective_density_of_conduction_states_at_300_K_per_cm3": 3.1e+20, "conduction_bottom_at": "zone-boundary point k = (0, 0.5, 0.5)", "distance_to_the_next_conduction_band_of_its_spin_eV": 1.91, "distance_to_the_conduction_bottom_of_the_other_spin_eV": 1.95, "hole_mass_mₑ": 14, "hole_masses_by_direction_mₑ": {"at 13° from [110]": 7.5, "at 22° from [1−10]": 12, "normal to the ab plane": "over 50"}, "hole_density_of_states_mass_mₑ": 5.3, "effective_density_of_valence_states_at_300_K_per_cm3": 3.1e+20, "valence_top_at": "zone-boundary point k = (0.5, 0, 0.5)", "distance_to_the_next_valence_band_of_its_spin_eV": 0.18, "distance_to_the_valence_top_of_the_other_spin_eV": 0.22}, "ground_state": {"method": "r²SCAN+rVV10", "program": "dft", "energy_above_hull_meV_per_atom": 300, "magnetic_order": "ferromagnetic", "kind_of_order_is_decided_in_this_method": false}, "notes_on_the_results": {"notes": ["Electrons, whose edge lies at the zone-boundary point k = (0, 0.5, 0.5): 6.91 mₑ along b, 27.6 at 7° from the normal to the bc plane and over 100000 normal to the ab plane, with a harmonic mean of 16.6. Their density-of-states mass, that of one band with both spins which would hold as many carriers as all their valleys do, is 5.33 mₑ. At the edge's own wavevector, the next band of its spin lies 2.00 eV higher. Among the states within 0.1 eV of the edge, that vertical distance falls to about 1.91 eV. The other spin's edge lies about 1.95 eV higher.", "Holes, whose edge lies at the zone-boundary point k = (0.5, 0, 0.5): 7.47 mₑ at 13° from [110], 12.1 at 22° from [1−10] and 12000 normal to the ab plane, with a harmonic mean of 13.8. Their density-of-states mass, that of one band with both spins which would hold as many carriers as all their valleys do, is 5.31 mₑ. At the edge's own wavevector, the next band of its spin lies 0.35 eV lower. Among the states within 0.1 eV of the edge, that vertical distance falls to about 0.18 eV. The other spin's edge lies about 0.22 eV lower.", "HSE06 puts the valence top at zone-boundary point k = (0, 0.5, 0.5), so the holes' masses may differ from these.", "The gap of these bands, 1.52 eV, is well under HSE06's, 3.26, but HSE06 can overstate the gaps of such compounds, so either may be the nearer.", "The remaining notes are on the crystal's structure and ground state.", "Its volume ends 6% smaller than in the measured structure from which it began. The calculation leaves out thermal and zero-point expansion.", "The magnetic order is undecided, since the lowest states are too close to rank with confidence. The spins lie 7.0 Å or more apart and hardly couple, so they would be paramagnetic at all but the lowest temperatures.", "The gap depends on the order: in r²SCAN+rVV10 and on the same k-points, another state, with opposed spins and no net moment, has a gap that is 0.08 eV wider."], "on_the_method": {"known_error": "We have no test on magnets or on crystals of molecules or on bands as narrow as its electrons' and holes', whose masses depend strongly on the functional, and whose real carriers often hop as small polarons."}}, "run_times": {"this_property": ["r²SCAN+rVV10 single point with band energies, 4 runs (73 atoms, 64 k-points, spin-polarised): from 2.3 min (bands at 46 k-points) to 6.9 min (bands at 320 k-points) on 16 vCPUs (Intel Xeon), summing to 17 min.", "BoltzTraP2, band interpolation and Boltzmann transport (73 atoms, 6 bands, 247 irreducible k-points): 4 s on 4 vCPUs (AMD EPYC).", "Together these used 4.7 vCPU-hours."]}}